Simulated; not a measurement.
{"formula": "Ti3Sn", "space_group": "Pmmn", "property": "orbital make-up of the electronic states", "method": {"name": "r²SCAN, with Löwdin's projections of the states", "program": "our DFT code", "known_error": "In our tests on 61 crystals, our DFT code and VASP agreed within 0.05 eV on a centre and 1 point on a share nine times in ten, but another choice of orbitals often changes a share by 10 to 60% of itself, and typically moves a centre by 0.1 eV, or by 0.3 for an early metal's d and 0.7 for a metal's p."}, "notes": ["Our DFT code projects the states on free atoms' orbitals, made orthogonal by Löwdin's method, and our own script averages over energy, so counts and shares are approximate.", "A shell's centre is the mean energy of the middle 80% of its filled states, over all its element's atoms, and its marks are the means around their 10% and 90% points. Its count includes its share of the bonds, so a formally empty shell has one too.", "Energies are from the Fermi level, and states are counted down to −17 eV. A shell may have gaps between its marks, so its centre is a mean and needn't be a level. Weight in a distant band can pull a mark far out, and the centre too.", "Densities of states are of both spins, and are converged to about 5%, except beside narrow peaks and in dips. Those at the Fermi level are averaged over about 0.1 eV, so beside a steep edge they take in its tail.", "The rest of the states lies in shells that aren't named, such as most elements' outer s, or in no orbital, as between the atoms. Most metals' empty p shells aren't projected on, so their neighbours' counts and shares take in part of that weight.", "These states are calculated without spin–orbit coupling, which would split Sn 5p.", "The remaining notes are on the crystal's structure and ground state.", "r²SCAN can give a metal moments that are too large, or that the real one lacks, and can choose the wrong order."], "caution": "The crystal's structure or ground state is in some doubt; see the notes after the results.", "structure": {"origin_choice": 2, "cell": {"a": 4.759, "b": 5.755, "c": 5.279}, "sites": [["Ti", "2a", 0.25, 0.25, 0.1505], ["Ti", "4e", 0.25, 0.0019, 0.6452], ["Sn", "2b", 0.25, 0.75, 0.1592]], "relaxed_in": "r²SCAN", "starting_structure": "a calculated one from the Open Quantum Materials Database"}, "values": {"filled_shells": {"Ti 3d": {"electrons_per_atom": 3.0, "centre_eV": -1.39, "lower_mark_eV": -3.5, "upper_mark_eV": -0.3}, "Sn 5s": {"electrons_per_atom": 1.4, "centre_eV": -8.37, "lower_mark_eV": -9.2, "upper_mark_eV": -5.8}, "Sn 5p": {"electrons_per_atom": 3.3, "centre_eV": -3.22, "lower_mark_eV": -4.8, "upper_mark_eV": -1.5}}, "states_at_the_fermi_level_per_eV_per_atom": 0.55, "mean_states_per_eV_per_atom_in_ranges_from_the_fermi_level": {"−1.5 to 0 eV": 1.08, "−0.3 to 0 eV": 0.84, "0 to 0.3 eV": 0.73, "0 to 1.5 eV": 1.17}, "shares_at_the_fermi_level_percent": {"Ti 3d": 90, "Sn 5p": 5, "the rest": 5}, "states_at_the_fermi_level_per_eV_per_atom_of_its_element": {"Ti 3d": 0.66, "Sn 5s": 0.005, "Sn 5p": 0.1}}, "ground_state": {"method": "r²SCAN", "program": "our DFT code", "energy_above_hull_meV_per_atom": 24, "magnetic_order": "antiferromagnetic"}, "notes_on_the_results": {"notes": ["Within 1.5 eV of the Fermi level the density of states, per eV and atom and averaged over about 0.1 eV, is highest (1.71) at −0.80 eV. It stays above half of that from −1.63 to −0.63 eV, which reaches beyond those 1.5 eV. Within 1.5 eV of the Fermi level it is lowest (0.54) at +0.05 eV.", "The remaining notes are on the crystal's structure and ground state.", "The crystal lies 24 meV per atom above another structure of this formula, one built by analogy in space group Pm-3n.", "Another structure of this formula, one from the Materials Project in space group Cmcm, lies 11 meV per atom below the crystal."]}, "run_times": {"this_property": ["Our DFT code, r²SCAN single point with density of states (8 atoms, 336 k-points, 2,184-point k-mesh for the density of states, spin-polarised): 70 s on 16 vCPUs (AMD EPYC)."]}}